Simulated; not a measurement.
{"formula": "NaAg2BiO4", "space_group": "P4/nmm", "property": "optical response and colour of a metal", "method": {"name": "r²SCAN", "program": "dft", "known_error": "In our tests on 21 metals, its reflectance near 633 nm missed the measured one by 4 percentage points in the median, but by 19 to 28 in copper, TiN and AuAl₂, and in an earlier test by 38 in VN."}, "notes": ["The spectrum is that of independent particles, without local fields or spin–orbit coupling. The free electrons' damping isn't calculated, but taken as 0.1 eV. The transitions between bands are smeared by 0.1 eV, and their lifetimes, which would smooth peaks and dips, are left out.", "A reflectance is a flat surface's at normal incidence, and the colour is that of its mirror reflection in daylight. They and ε are means over polarisations. The film is free-standing and has that mean ε, and the sunlight is AM1.5G. The sphere is far smaller than the wavelength, and a value for a range is a mean over photon energy. The dip is the lowest clear local minimum from 390 to 750 nm, and its place is only rough.", "r²SCAN puts the filled d bands of Ag too high, so any transitions from them begin too low, in a true metal by some tenths of an eV.", "The lowest plasmon is taken as the first energy at which ε₁ rises through zero with an ε₂ under 2, or under 5 if that zero is sharp.", "The remaining notes are on the crystal's structure and ground state.", "r²SCAN puts Cu's and Ag's filled d levels too high, so such a compound's gap is typically 0.8 to 1.5 eV too narrow, and can close."], "values": {"unscreened_plasma_energy_of_free_electrons_eV": 1.74, "least_unscreened_plasma_energy_over_polarisations_eV": 1.03, "polarisation_of_plasmon_and_onset": "across c", "lowest_plasmon_eV": null, "interband_onset_eV": null, "reflectance_percent": {"450 nm": 22, "550 nm": 18, "633 nm": 20, "650 nm": 20}, "permittivity_at_633_nm": {"ε1": 3.1, "ε2": 2.9}, "dip_in_reflectance": {"wavelength_nm": 550, "reflectance_percent": 18}, "interband_ε2": {"0.5 eV": 18, "0.75 eV": 14, "1 eV": 9.5, "1.25 eV": 5.1, "1.5 eV": 3.8, "2 eV": 2.9, "3 eV": 4.0, "5 eV": 3.2}, "colour_CIELAB": {"L*": 50, "a*": 4, "b*": -5, "C*": 7}, "sunlight_absorbed_by_an_opaque_piece_percent": 72, "daylight_through_a_10_nm_film_percent": 73, "width_of_hyperbolic_range_eV": 0.0, "absorption_of_a_small_sphere_in_water_um2_per_um3": {"400 to 700 nm": 14, "700 to 1350 nm": 11}, "mean_interband_ε2_from_800_to_2500_nm": 9.5}, "structure": {"origin_choice": 2, "cell": {"a": 7.879, "c": 3.965}, "sites": [["Na", "2a", 0.75, 0.25, 0], ["Ag", "4e", 0, 0, 0.5], ["Bi", "2c", 0.25, 0.25, 0.0359], ["O", "8i", 0.25, 0.0047, 0.3015]], "relaxed_in": "r²SCAN", "starting_structure": "a calculated one, made by putting other elements into a structure from the Materials Project or the Crystallography Open Database and relaxing it with the learned potential PET-OMat"}, "ground_state": {"method": "r²SCAN", "program": "dft", "energy_above_hull_meV_per_atom": 46, "magnetic_order": "none"}, "notes_on_the_results": {"notes": ["The free electrons' plasma energy is 1.74 eV (2.0 across c and 1.0 along c). The plasmon is given for light polarised across c, where the crystal conducts best. That polarisation's ε₁ first rises through zero at 1.45 eV, but with an ε₂ of 5.6 that is too damped to count as a plasmon. That polarisation has no plasmon up to 24 eV.", "Up to 8 eV, the mean ε₂ of the transitions between bands has local peaks of 4.2 at 3.1 eV, 5.1 at 4.4 eV and 5.4 at 5.4 eV. For light polarised across c, the ε₂ of the transitions between bands is already over 1 at 0.3 eV, the lowest energy that is looked at, so no onset is given.", "At 633 nm, depending on the polarisation, it reflects 22% across c and 16% along c, a contrast of 6 points.", "Between 0.5 and 5 eV, a small sphere of it in water absorbs with its most prominent peak at 4.56 eV, where its cross-section for each volume is 39 μm² per μm³ and ε is 1.5 + 4.4i for the polarisation that absorbs most. The sphere's plasmon needs ε₁ near −3.5 and a small ε₂.", "From 0.43 eV to 1.44 eV, ε₁ is negative for one polarisation and positive for another, and that is the widest of several such stretches. But to count as hyperbolic it has to be larger in size than ε₂ in both, and no such range is 0.05 eV wide. Within that stretch it comes nearest at 1.24 eV, where ε is −3.9 + 7.9i across c and 4.3 + 0.26i along c."]}, "run_times": {"this_property": ["r²SCAN single point with independent-particle optics (16 atoms, 252 k-points, 63-point k-mesh for the optics, 162 bands, k·p interpolation between the k-points): 93 s on 4 vCPUs (Intel Xeon)."]}}